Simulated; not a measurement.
{"formula": "Zr8Fe3Cu", "space_group": "C222", "property": "magnetic ground state among collinear orders", "method": {"name": "r²SCAN", "program": "dft", "known_error": "On metals of V to Ni other than oxides and halides in our tests, it told rightly whether a magnet has a net moment or is an antiferromagnet in 82 of 96, made strong magnets' net moments 14% too large on average, and gave moments to 13 of 22 that have no magnetic order. Its competing phases and elements may have used any of our builds. Put on one zero, their energies agreed within 0.13 meV per atom in nine of ten, but about one magnetic run in fifty ended in another state."}, "notes": ["The moments are spins alone, and a site's is that within a sphere whose radius is about 0.4 of its atom's shortest bond.", "A label such as Zr1 counts that element's sites, in the structure's order.", "Moments that are too large can reverse the polarisation's sign, as they do in iron.", "r²SCAN puts the magnetic metals Cr, Fe and Co too low in energy beside many of their compounds, so one that has been made can seem unstable, most of all where that element is among its competing phases.", "In our tests r²SCAN made most magnetic metals' net moments too large, a few by over half. A weak moment can be several times too large, and even a large one may not be real."], "caution": "Some of these results are doubtful; see the notes after them.", "structure": {"cell": {"a": 5.286, "b": 9.329, "c": 9.275}, "sites": [["Zr", "4k", 0.25, 0.25, 0.5845], ["Zr", "4k", 0.25, 0.25, 0.9133], ["Zr", "8l", 0.2477, 0.4144, 0.2481], ["Fe", "2a", 0, 0, 0], ["Fe", "2b", 0, 0.5, 0], ["Fe", "2c", 0.5, 0, 0.5], ["Cu", "2d", 0, 0, 0.5]], "relaxed_in": "r²SCAN", "starting_structure": "a calculated one, made by putting other elements into a structure from the Materials Project or the Crystallography Open Database and relaxing it with the learned potential PET-OMat"}, "values": {"magnetic_order": "ferromagnetic", "kind_of_order_is_decided_in_this_method": true, "net_moment_μB_per_formula_unit": 4.26, "magnetisation_T": 0.22, "site_moments_μB": {"Zr1": -0.08, "Zr2": -0.21, "Zr3": -0.16, "Fe1": 2.25, "Fe2": 2.24, "Fe3": 2.28}, "spin_polarisation_at_fermi_level_percent": -29, "list_of_orders": [{"order": "parallel spins", "energy_meV_per_magnetic_atom": 0}, {"order": "spins opposed in none of the Fe1–Fe2 pairs at 2.64 Å, half of the Fe2–Fe3 pairs at 4.64 Å and none of the Fe1–Fe2 pairs at 4.66 Å", "energy_meV_per_magnetic_atom": 23}, {"order": "spins opposed in none of the Fe1–Fe2 pairs at 2.64 Å, all of the Fe2–Fe3 pairs at 4.64 Å and none of the Fe1–Fe2 pairs at 4.66 Å", "energy_meV_per_magnetic_atom": 30}, {"order": "spins opposed in all of the Fe1–Fe2 pairs at 2.64 Å, none of the Fe2–Fe3 pairs at 4.64 Å and all of the Fe1–Fe2 pairs at 4.66 Å", "energy_meV_per_magnetic_atom": 92}]}, "ground_state": {"method": "r²SCAN", "program": "dft", "energy_above_hull_meV_per_atom": 93}, "notes_on_the_results": {"notes": ["By their coarse meshes of k-points, the list's energies can be several meV off.", "The polarisation is averaged over about 0.1 eV, and is negative since it favours the minority spin.", "This is the lowest state found from 22 collinear starts. The list's distances and energies, per Fe, are from rougher runs with fewer k-points, on the structure relaxed from parallel spins. With the two compared states relaxed and with the full k-points, the best other state lies 15.4 meV per Fe higher. The list leaves out further states, from +34 up.", "The best other state, which lay at +23 meV per Fe in the rougher runs, has relaxed into a structure that differs from the ground state's by a strain of up to 1.6% and shifts of up to 0.03 Å. A start with parallel spins that is relaxed from there reaches no clearly lower form."]}}